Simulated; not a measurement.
{"formula": "ScTe", "space_group": "P6_3/mmc", "property": "Raman spectrum", "method": {"name": "harmonic modes at Γ, from force constants by perturbation theory in r²SCAN", "program": "The DFT code, with our own scripts for the modes and their symmetries", "known_error": "In our tests on 8 metals, half of 23 measured Raman lines were met within 2.1%, but three were 13 to 15% off."}, "notes": ["Only a few kinds of bond are examined in naming a mode's motion, so it may also stretch others.", "The lines' areas aren't calculated.", "The k-points can move a metal's low modes far: in our tests a denser mesh raised one by half in one metal, and made a large imaginary one real in another.", "The values leave out spin–orbit coupling.", "The remaining notes are on the crystal's structure and ground state.", "A real form can lie above another if it is made at high pressure or temperature. DFT can also misrank two forms, as r²SCAN puts rutile above anatase, and hcp Co above bcc."], "caution": "Some of these results are doubtful; see the notes after them.", "values": {"lines_allowed_by_symmetry": 4, "strongest_line_cm-1": null, "strongest_line_percent_of_area": null, "strongest_line_efficiency_1e-9_per_cm_per_sr": null, "total_efficiency_1e-9_per_cm_per_sr": null, "lines": [{"frequency_cm-1": 75, "symmetry": "E2g", "kinetic_energy_and_motion": "Te 82%, Sc 18%"}, {"frequency_cm-1": 172, "symmetry": "A1g", "kinetic_energy_and_motion": "Sc 100%; stretches Sc–Te"}, {"frequency_cm-1": 176, "symmetry": "E1g", "kinetic_energy_and_motion": "Sc 100%; stretches Sc–Te"}, {"frequency_cm-1": 184, "symmetry": "E2g", "kinetic_energy_and_motion": "Sc 82%, Te 18%; stretches Sc–Te"}], "optical_modes_by_where_symmetry_allows_them": {"Raman": "A1g + E1g + 2E2g", "infrared": "2A2u + 2E1u", "neither Raman nor infrared": "2B1g + 2B2u + 2E2u"}}, "structure": {"cell": {"a": 4.132, "c": 13.735}, "sites": [["Sc", "4f", "1/3", "2/3", 0.6192], ["Te", "2a", 0, 0, 0], ["Te", "2c", "1/3", "2/3", 0.25]], "relaxed_in": "r²SCAN", "starting_structure": "a measured one from the Crystallography Open Database"}, "ground_state": {"method": "r²SCAN", "program": "dft", "energy_above_hull_meV_per_atom": 19, "magnetic_order": "none"}, "notes_on_the_results": {"notes": ["In r²SCAN the crystal has no gap, so any laser would be in resonance.", "A separate calculation of its harmonic spectrum, by frozen waves, found no imaginary mode at its own wavevectors.", "The remaining notes are on the crystal's structure and ground state.", "The crystal lies 19 meV per atom above another structure of this formula, one from the Materials Project in space group P6_3/mmc too but with its atoms arranged differently."]}, "run_times": {"this_property": ["r²SCAN DFPT Γ-point phonons with their ground state (8 atoms, 576 k-points): 6.2 min on 16 vCPUs (AMD EPYC)."]}}